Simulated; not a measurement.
{"formula": "Fe2IrPd", "space_group": "Pmmm", "property": "Mössbauer parameters", "of": {"nucleus": "193Ir"}, "method": {"name": "r²SCAN", "program": "dft", "known_error": "These runs use the DFT code's usual PAW data, as the ground state did."}, "notes": ["The hyperfine field rests on the calculated magnetic order, leaves out its orbital and dipolar parts, which can be as large, and isn't given as a value. It has hardly been tested at this nucleus, and may be several times off.", "Spin–orbit coupling is left out, which can move the gradients at and beside Ir. In our tests it moved some heavy elements' by next to nothing, and Bi's in Bi₂Se₃ by over half.", "The gradients are those of the magnetic state, whose order, uneven filling of the orbitals or slight distortion can give a site a gradient or an asymmetry that the structure's symmetry forbids.", "Where the asymmetry is near 1, the signs and Vzz's axis say little.", "The remaining notes are on the crystal's structure and ground state.", "r²SCAN puts the magnetic metals Cr, Fe and Co too low in energy beside many of their compounds, so one that has been made can seem unstable, most of all where that element is among its competing phases.", "r²SCAN can give a metal moments that are too large, or that the real one lacks, and can choose the wrong order."], "values": {"sites": {"Ir": {"isomer_shift_mm_per_s": 0.62, "quadrupole_splitting_mm_per_s": 1.23, "Vzz_1e21_V_per_m2": 6.95, "asymmetry": 0.97, "Vzz_axis": "along b", "contact_hyperfine_field_T": null}}}, "structure": {"cell": {"a": 2.806, "b": 3.44, "c": 5.619}, "sites": [["Fe", "2q", 0, 0, 0.2393], ["Ir", "1f", 0.5, 0.5, 0], ["Pd", "1h", 0.5, 0.5, 0.5]], "relaxed_in": "r²SCAN", "starting_structure": "a calculated one from the Alexandria database"}, "ground_state": {"method": "r²SCAN", "program": "dft", "energy_above_hull_meV_per_atom": 24, "magnetic_order": "antiferromagnetic"}, "notes_on_the_results": {"notes": ["The parameters are for atoms at rest. Velocities are for the γ ray of 73 keV. The splitting has the sign of eQVzz, for the ground level's tabulated quadrupole moment Q of +751 mb (Stone, IAEA, INDC(NDS)-0833, 2021).", "At Ir the calculation gives a contact hyperfine field of zero.", "By Löwdin's projections in the DFT code, Ir's d orbitals hold 8.12 electrons, and dxy + dx²−y² − (dxz + dyz)/2 − dz² is −0.05, with z along the axis of Vzz. These counts move charge from anions to cations, so they compare only between sites with like neighbours, and to about 0.03 electron. A positive imbalance makes Vzz more positive, but uneven p orbitals, which aren't counted, often outweigh it.", "The isomer shift is against Ir metal, from the density at the nucleus by a straight line that is fitted to the measured shifts of 7 sites. So few sites make the known error itself unsure, and five of them are complex ions, which we calculated in salts of our own choice."]}, "run_times": {"this_property": ["r²SCAN single point with electric field gradients (8 atoms, 3,600 k-points, spin-polarised): 38 s on 16 vCPUs (AMD EPYC).", "r²SCAN single point with electric field gradients on a coarser k-mesh as a check (8 atoms, 1,764 k-points, spin-polarised): 35 s on 16 vCPUs (Intel Xeon).", "r²SCAN single point (8 atoms, 810 k-points, spin-polarised): 28 s on 16 vCPUs (Intel Xeon).", "Together these used 27 vCPU-minutes."]}}